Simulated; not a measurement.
{"reaction": "InH3(CO) → InH3 + CO", "what": "Loss of CO from carbonyltrihydridoindium as a neutral molecule, in the gas", "ligands": {"CO": "carbonyl"}, "about": "Each species is calculated as one uncharged molecule in vacuum, in its lowest form found, whatever its form in a real solid, liquid or vapour. Molecules are chosen to fill series, and some have never been made.", "series": ["Loss of CO from MH3(CO) as a neutral molecule, in the gas", "Loss of L from InH3L as a neutral molecule, in the gas", "Loss of CO from In(CO)Z3 as a neutral molecule, in the gas"], "method": {"program": "The DFT code, in Gaussian basis sets, with all electrons and scalar relativity (X2C).", "structures": "Shapes, conformers and spins were searched with the learned potential OrbMol-v2. The lowest few of each spin were then relaxed in PBE0-D3(BJ), which also gave the harmonic vibrations. That used x2c-TZVPPall on C and H, and the energies' basis on other atoms.", "energies": "Single points on those structures, each with a search for lower electronic states, in x2c-TZVPPall (quadruple zeta from K on) with added diffuse functions, and with no counterpoise correction. Open shells are unrestricted, and so is a singlet where that lowers it. Each species has the spin that is lowest in ωB97M-V, which is the main method. ωB97M(2) is a double hybrid.", "CCSD(T)": "On restricted Hartree–Fock orbitals, in x2c-TZVPPall, plus MP2's change on going to x2c-QZVPPall with added diffuse functions. Hf to Hg instead have cc-pwCVTZ-PP and cc-pwCVQZ-PP, with core potentials. The valence is correlated, with any shells just under it, and the rest is frozen. It isn't extrapolated to a complete basis.", "thermal_terms": "An ideal gas at 1 bar, of rigid rotors with PBE0-D3(BJ)'s unscaled harmonic vibrations. The entropy of modes under about 100 cm⁻¹ is damped by Grimme's formula. Only one conformer counts, so entropies and free energies of floppy molecules are rough. All the methods share these terms, and the spin–orbit shift.", "charges_and_bond_orders": "Intrinsic charges and spin populations come from the DFT code's own form of intrinsic atomic orbitals, and bond orders are Wiberg–Mayer indices in similar orbitals.", "spin_orbit_coupling": "Its shift is that of self-consistent two-component PBE0, in a triple-zeta basis with spin–orbit core potentials on heavy atoms. A light degenerate radical has its first-order lowering instead, and a free F, Cl or Br atom has its hydride's shift plus that lowering (an atom's from the DFT code's built-in PBE atom)."}, "check_against_measurements": "On 25 measured binding enthalpies of neutral ligands (mostly CO on transition metals, and amines and ethers on group 13), ωB97M-V is off by a mean of 13 kJ/mol (12%), and misses the marks that were set beforehand. Its changes between like molecules are 52% off, and 23 of the 27 clear ones have the right sign. The other methods' mean errors are PBE0-D3(BJ) 14% (a miss), r²SCAN-D4 17% (a miss), ωB97M(2) 27% (a miss), CCSD(T) 9.9% on 18. CCSD(T)'s leaves out 2 cases with a free Cu atom or opposed spins, withheld by a rule made after this check showed that such values can be far off.", "check_of_the_search": "Of 139 random reactions that were searched again, with 2.5 times the effort and other random starts, 0 of 263 species and 2 of 32 saddles came out over 4 kJ/mol lower. The largest fall in a barrier was 41 kJ/mol (13%). The reaction enthalpies moved by a mean of 0.1 kJ/mol (0.04%). That leaves out 1 whose repeat hadn't ended.", "products_less_reactants": {"enthalpy_at_298_K_kJ_per_mol": {"ωB97M-V": 21.7, "PBE0-D3(BJ)": 25.8, "r²SCAN-D4": 29.0, "ωB97M(2)": 24.3, "CCSD(T)": 22.0}, "agreement": "The 5 values agree on its sign. They span 7 kJ/mol, or 34% of ωB97M-V's.", "its_parts_kJ_per_mol": {"ωB97M-V electronic energy": 26.8, "spin–orbit shift": -0.1, "PBE0-D3(BJ) zero-point energy": -6.2, "heating to 298 K": 1.3}, "PBE0-D3(BJ)_entropy_at_298_K_J_per_mol_K": 109, "ωB97M-V_Gibbs_energy_at_1_bar_kJ_per_mol": {"298 K": -11, "500 K": -33, "700 K": -55}, "D3(BJ)_dispersion's_part_of_PBE0's_value_kJ_per_mol": 3.7}, "the_broken_bond_in_PBE0-D3(BJ)": {"ligand": "CO", "distances_Å": {"In–C": 2.569}, "bond_order": 0.4, "relaxed_force_constant_N_per_m": 22, "ligand's_intrinsic_charge_e": 0.18, "ligand's_Bader_charge_e": 0.03, "electronic_energy_to_part_the_unrelaxed_fragments_kJ_per_mol": 32, "their_relaxation_afterwards_kJ_per_mol": {"the rest": -2, "the ligand": 0}}, "ceilings_on_the_rate": {"method": "A rough ceiling, as no path was searched: the equilibrium constant, times the rate at which the two products would rejoin if every collision of hard spheres 5 Å across did so, and at most kT/h. A barrier to rejoining, a change of spin or the need to line up makes the real rate lower, perhaps by powers of ten. It's the forward rate alone, in the high-pressure limit, so a small molecule at a reactor's pressure can be far slower, and a surface far faster. The rates aren't checked against measurements, and an error of 10 kJ/mol changes one 8-fold at 300 °C. The methods share their entropies, whose error can be tenfold too, and isn't in the spread.", "200 °C": {"log10_of_the_rate_per_s": {"ωB97M-V": 13.0, "PBE0-D3(BJ)": 12.8, "r²SCAN-D4": 12.4, "ωB97M(2)": 13.0, "CCSD(T)": 13.0}, "spread_across_methods_in_powers_of_ten": 0.6, "at the cap that kT/h sets": ["ωB97M-V", "CCSD(T)"]}, "300 °C": {"log10_of_the_rate_per_s": {"ωB97M-V": 13.1, "PBE0-D3(BJ)": 13.1, "r²SCAN-D4": 13.0, "ωB97M(2)": 13.1, "CCSD(T)": 13.1}, "spread_across_methods_in_powers_of_ten": 0.1, "at the cap that kT/h sets": ["ωB97M-V", "PBE0-D3(BJ)", "ωB97M(2)", "CCSD(T)"]}, "400 °C": "In every method it's at the cap that kT/h sets, 10^13.1 per s, so the energies don't limit it."}, "species": [{"species": "InH3(CO)", "name": "carbonyltrihydridoindium", "formula": "CH3InO", "spin": "singlet", "starts_relaxed": {"by the learned potential": 32, "by DFT, until clearly higher": 6}, "in_PBE0-D3(BJ)": {"bonds_to_the_centre": [{"ligand": "H", "count": 3, "distances_Å": {"In–H": 1.728}, "bond_order": 0.93, "relaxed_force_constant_N_per_m": 184, "ligand's_intrinsic_charge_e": -0.18}, {"ligand": "CO", "count": 1, "distances_Å": {"In–C": 2.569}, "bond_order": 0.4, "relaxed_force_constant_N_per_m": 22, "ligand's_intrinsic_charge_e": 0.18}], "angles_degrees": {"C–In–H": [93], "H–In–H": [120]}, "centre's_charge_e": {"intrinsic": 0.37, "Bader": 1.1}, "dipole_moment_D": 1.64, "highest_filled_level_eV": -7.94, "orbital_gap_eV": 6.13, "zero_point_energy_kJ_per_mol": 63.1, "entropy_at_298_K_J_per_mol_K": 318, "strongest_harmonic_infrared_bands_[cm⁻¹,km/mol]": [[365, 11], [598, 277], [608, 258], [1795, 583], [2270, 141]], "atoms_Å": "In 0.000 0.000 0.000; H 0.062 -0.927 -1.457; H -1.298 1.112 0.254; H 1.067 -0.379 1.306; C 1.558 1.819 -0.929; O 2.238 2.611 -1.332"}}, {"species": "InH3", "name": "indium trihydride", "formula": "H3In", "spin": "singlet", "starts_relaxed": {"by the learned potential": 16, "by DFT, until clearly higher": 3}, "in_PBE0-D3(BJ)": {"bonds_to_the_centre": [{"ligand": "H", "count": 3, "distances_Å": {"In–H": 1.725}, "bond_order": 0.94, "relaxed_force_constant_N_per_m": 189, "ligand's_intrinsic_charge_e": -0.18}], "angles_degrees": {"H–In–H": [120]}, "centre's_charge_e": {"intrinsic": 0.55, "Bader": 1.1}, "dipole_moment_D": 0.0, "highest_filled_level_eV": -8.17, "orbital_gap_eV": 6.27, "zero_point_energy_kJ_per_mol": 43.5, "entropy_at_298_K_J_per_mol_K": 229, "strongest_harmonic_infrared_bands_[cm⁻¹,km/mol]": [[603, 333], [622, 185], [1812, 604]], "atoms_Å": "In 0.000 0.000 0.000; H -1.164 -0.651 -1.095; H 1.631 -0.562 -0.040; H -0.467 1.212 1.135"}}, {"species": "CO", "name": "carbon monoxide", "formula": "CO", "smiles": "[C-]#[O+]", "spin": "singlet"}], "run_times": ["search over shapes, conformers and spins, with the learned potential OrbMol-v2, 3 runs (2 to 6 atoms): 11 to 27 s each on 4 vCPUs (AMD EPYC, Intel Xeon).", "PBE0-D3(BJ) relaxations and vibrations, in the DFT code, 3 runs (2 to 6 atoms): 6 to 211 s each on 4 vCPUs (AMD EPYC).", "single points in four functionals, with PBE0's charges and bond orders, in the DFT code, 3 runs (2 to 6 atoms): 9 to 47 s each on 4 vCPUs (AMD EPYC).", "PBE0 single points without and with spin–orbit coupling, in the DFT code, 3 runs (2 to 6 atoms): 3 to 9 s each on 4 vCPUs (AMD EPYC).", "CCSD(T) in a triple-zeta basis, and MP2 in a quadruple-zeta one, in the DFT code (6 atoms): 17 s on 8 vCPUs (AMD EPYC).", "CCSD(T) in a triple-zeta basis, and MP2 in a quadruple-zeta one, in the DFT code, 2 runs (2 to 4 atoms): 3 to 9 s each on 4 vCPUs (AMD EPYC).", "PBE0-D3(BJ) single points of the two unrelaxed fragments, in the DFT code (4 atoms): 9 s on 4 vCPUs (AMD EPYC)."]}